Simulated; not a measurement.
{"formula": "CaZn(SO4)2", "space_group": "C2/m", "property": "Bader charges", "method": {"name": "r²SCAN, with Bader's analysis of the density", "program": "our DFT code", "known_error": "In our tests on over 100 crystals, our DFT code's and VASP's mean charges of an element differed by 0.01 e in the median, and by about 0.3 e at most, in perchlorates, where our DFT code's match a calculation with all the electrons."}, "notes": ["A Bader charge is not an oxidation state: in a salt it's usually smaller, and in an alloy it also counts how the atoms share the space.", "Our own script averages the atoms' charges, and gives any maximum of the density on a bond between two like atoms of a non-metal or metalloid to those atoms.", "The remaining notes are on the crystal's structure and ground state.", "The gap in r²SCAN is typically 20 to 30% too narrow, by our tests."], "structure": {"cell": {"a": 7.987, "b": 5.249, "c": 7.062, "beta": 92.79}, "sites": [["Ca", "2a", 0, 0, 0], ["Zn", "2c", 0, 0, 0.5], ["S", "4i", 0.3626, 0, 0.7288], ["O", "4i", 0.2468, 0, 0.5628], ["O", "4i", 0.2806, 0, 0.9106], ["O", "8j", 0.0287, 0.2682, 0.276]], "relaxed_in": "r²SCAN", "starting_structure": "a calculated one, made by putting other elements into a structure from the Materials Project or the Crystallography Open Database and relaxing it with the learned potential PET-OMat"}, "values": {"mean_charges_e": {"Ca": 1.7, "Zn": 1.5, "S": 4.1, "O": -1.43}, "mean_basin_volumes_Å3": {"Ca": 12.4, "Zn": 8.7, "S": 3.5, "O": 14.9}}, "ground_state": {"method": "r²SCAN", "program": "our DFT code", "energy_above_hull_meV_per_atom": 16, "magnetic_order": "none"}, "run_times": {"this_property": ["Our DFT code, r²SCAN single point with Bader charges (12 atoms, 288 k-points): 31 s on 4 vCPUs (AMD EPYC)."]}}